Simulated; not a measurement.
{"fragment": "SiH3N(CH3)2", "formula": "SiC2H9N", "face": "TaSi₂(10-12)", "about": "Part of a network of reactions for the thermal atomic layer deposition of TaSi2 on itself. The slab was cut from the crystal at rev-vdW-DF2's lattice (a = 4.800, c = 6.586 Å), and is 7.6 Å thick, with its lowest 52% of atoms held and Si outermost. In rev-vdW-DF2 it had the lowest surface energy of 24 endings of 6 low-index faces that aren't polar, each in its smallest cell, at chemical potentials midway between those of the film's equilibria with its two neighbouring solids. In rev-vdW-DF2's tests of this slab with Cl, CO and an adatom, a finer k-mesh than the energies' moved an energy of adsorption by up to 0.009 eV (0.6%), a wider cell (where the site was the same) by 0.01 eV (0.7%), and more held layers by 0.06 eV (3.8%), where the percentages are of those energies' mean size.", "method": "Plane-wave PAW DFT. rev-vdW-DF2 made the structures and vibrations, from starts that learned potentials proposed, and r²SCAN+rVV10, optB88-vdW and RPBE are single points on those structures. optB88-vdW is close kin to rev-vdW-DF2, so their agreement shows little, and RPBE has no dispersion, so it binds large fragments too weakly. A star marks what is adsorbed. Each fragment is alone in its cell on a clean face, where a film that grows is crowded and rough. Energies are electronic, with no zero-point energy unless they say so. The slab is Ta27Si60, with its lowest 45 atoms held, in a cell of 1.53 nm² by 25 Å, with a dipole correction. Its k-mesh is 2×2 shifted for structures and 3×3 shifted for energies, which are extrapolated from a Gaussian smearing of 0.2 eV. Each energy had a search for lower electronic states. rev-vdW-DF2's also tested for a magnet, and the other methods have spin only where it found one. Free molecules and solids were relaxed in rev-vdW-DF2 too, in cells and meshes of their own, and each method has one cutoff for them and the slab. Atoms count as bonded within 1.22 times the sum of their covalent radii plus 0.1 Å, and hollows of different stacking aren't told apart. Wavenumbers are with the slab held still, so by the reduced mass the stretch of a bond to one of its atoms is too low, by up to about half where that atom is much the lighter.", "search": "The learned potential PET-MAD relaxed 112 starts, which were made by bringing the free molecule down onto the face, and as that could put its centre on the slab, 48 more that were docked. It then tried 64 changes to the lowest. Another learned potential relaxed 144 more starts. DFT relaxed 3 of the proposed structures.", "known_errors": ["Against 9 binding energies of H, O and small molecules on Ru, Rh and Ir, derived from measurements, the mean absolute error was 0.33 eV (29% of the mean size) in rev-vdW-DF2, 0.49 (43%) in r²SCAN+rVV10, 0.33 (29%) in optB88-vdW and 0.29 (25%) in RPBE. In rev-vdW-DF2, all of them were too strong. RPBE's error is mostly that of NH₃ and two alkanes, which it binds too weakly or not at all. In rev-vdW-DF2, 7 differences between them of over 0.2 eV (0.61 on average) were 25% off, and 100% had the right sign. So rev-vdW-DF2 missed our pass mark (0.2 eV and 25%, with differences under 50% off and 85% right in sign). Trends between faces are barely tested. No measured case had a halogen, a precursor or a large ligand, or was on Mo or a compound.", "A random 75 early fragments were searched again, about three times as hard and from another seed. In rev-vdW-DF2 that found a state over 0.1 eV lower (3% of a mean formation energy) in 6 of them, by at most 0.8 eV. The larger ones among them had had about 50 to 65 starts on PET-MAD, where later ones have 112."], "first_starts_that_became_something_else_on_PET-MAD": {"SiH2N(CH3)2* + H*": 4}, "adsorption_energy_eV": {"reaction": "SiH3N(CH3)2(g) → SiH3N(CH3)2*", "rev-vdW-DF2": -1.66, "r²SCAN+rVV10": -1.82, "optB88-vdW": -1.48, "RPBE": -0.51, "range": "1.31 eV, 96% of their mean size (0.34 eV without RPBE)", "signs": "agree"}, "formation_energy_eV": {"reaction": "2 CH4(g) + NH3(g) + SiH4(g) → SiH3N(CH3)2* + 3 H2(g)", "rev-vdW-DF2": -0.04, "r²SCAN+rVV10": 0.03, "optB88-vdW": 0.1, "RPBE": 1.62, "range": "1.66 eV, 371% of their mean size (0.14 eV without RPBE)", "signs": "differ"}, "desorption": {"about": "Whole, by detailed balance with an ideal gas, assuming that every collision sticks with no barrier, on 15 sites a nm². It may react sooner. The adsorbate's atoms vibrate harmonically on a rigid slab, with imaginary modes and those under 50 cm⁻¹ raised to that, which understates the entropy of what is loosely bound.", "°C": [200, 300, 400], "rev-vdW-DF2_zero_point_change_on_adsorbing_eV": 0.03, "free_energy_of_adsorption_at_10_Pa_eV": {"rev-vdW-DF2": [-0.19, 0.11, 0.41], "r²SCAN+rVV10": [-0.36, -0.06, 0.24], "optB88-vdW": [-0.01, 0.29, 0.59]}, "log10_rate_constant_per_s": {"rev-vdW-DF2": [2.0, 4.9, 7.0], "r²SCAN+rVV10": [0.2, 3.4, 5.7], "optB88-vdW": [3.9, 6.5, 8.3], "range": [3.7, 3.1, 2.6]}, "unbound_at_this_structure_or_too_weakly_bound_for_a_rate_in": ["RPBE"]}, "in_rev-vdW-DF2": {"bonded": "N to 1 Si; Si to 1 Si and 2 Ta; H to 1 Ta (×2)", "bonds_to_the_slab_Å": {"N5–Si(s)": [1.98], "Si10–Si(s)": [2.57], "Si10–Ta(s)": [2.61, 2.66], "H11–Ta(s)": [1.88], "H13–Ta(s)": [1.91]}, "own_bonds_Å": {"C1–N5": 1.48, "N5–C6": 1.48, "N5–Si10": 1.9, "Si10–H11": 1.7, "Si10–H12": 1.5, "Si10–H13": 1.7}, "bader_charge_e": -0.75, "bader_charges_e": {"C1": 0.28, "N5": -1.49, "C6": 0.28, "Si10": 1.8}, "work_function_eV": {"clean": 4.94, "with_it": 4.14}, "d_band_centre_of_the_bonded_atoms_when_clean_eV": 0.62, "largest_move_of_a_slab_atom_Å": 0.17, "wavenumbers_cm-1": "96 113 127 187 199 205 228 315 349 355 424 525 579 646 705 718 889 1008 1061 1075 1105 1145 1195 1208 1382 1408 1425 1428 1445 1448 1453 1530 2121 2925 2932 2995 2997 3022 3033", "poses_and_their_eV_above_it_on_the_structures_mesh": [["N to 1 Si; Si to 1 Si and 2 Ta; H to 1 Ta (×2)", 0.0], ["N to 1 Si; Si to 1 Si and 1 Ta; H to 1 Ta", 0.18]], "structure_Å": "C1 0.00 0.00 2.62; H2 0.95 0.55 2.68; H3 -0.73 0.61 2.08; H4 -0.37 -0.19 3.64; N5 0.21 -1.29 1.94; C6 1.16 -2.11 2.74; H7 0.71 -2.33 3.72; H8 2.09 -1.54 2.88; H9 1.40 -3.04 2.22; Si10 -1.31 -2.16 1.21; H11 -0.32 -3.54 1.18; H12 -2.19 -2.47 2.37; H13 -1.96 -0.64 0.80; Si(s) 0.77 -1.20 0.04; Ta(s) -1.68 -0.85 -1.08; Ta(s) -0.35 -3.67 -0.70"}, "doubts": ["Some of these results are doubtful; see the notes after them."], "notes_on_the_results": {"doubts": ["In DFT 1 of its 3 starts didn't stay whole, and the lowest of those became SiH2N(CH3)2* + H*, so this minimum may be a high and short-lived one, whose energy is no guide to how strongly the face binds it."]}, "run_times": ["a search for a fragment's poses with the learned potential PET-MAD (100 atoms): 940 s on 16 vCPUs (AMD EPYC).", "relaxations with a learned potential, and not DFT (100 atoms): 35 s on one shared H100.", "rev-vdW-DF2 relaxation of a slab, 4 runs (87 to 100 atoms): 36 to 241 s each on 16 vCPUs (AMD EPYC, Intel Xeon).", "rev-vdW-DF2 single point on a slab, with a search for lower electronic states, 3 runs (87 to 100 atoms): 24 to 328 s each on 16 vCPUs (AMD EPYC).", "r²SCAN+rVV10 single point on a slab, with a search for lower electronic states, 2 runs (87 to 100 atoms): 135 to 217 s each on 16 vCPUs (AMD EPYC).", "optB88-vdW single point on a slab, with a search for lower electronic states, 2 runs (87 to 100 atoms): 43 to 217 s each on 16 vCPUs (AMD EPYC, Intel Xeon).", "RPBE single point on a slab, with a search for lower electronic states, 2 runs (87 to 100 atoms): 48 to 198 s each on 16 vCPUs (AMD EPYC, Intel Xeon).", "rev-vdW-DF2 force constants of an adsorbate by finite differences in the DFT code, 3 runs (100 atoms): 488 to 1,298 s each on 16 vCPUs (AMD EPYC, Intel Xeon)."]}